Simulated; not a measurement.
{"formula": "Mg2Cd2TeSe3", "space_group": "C2", "property": "point defect", "of": {"defect": "Al on Mg's site"}, "method": {"name": "HSE06 supercell at one k-point, with the atoms held where r²SCAN+rVV10 left them after a search in PBEsol, and corrected for its size", "program": "VASP 6.6.1, with our DFT code for the band gap and the permittivities, and pydefect 0.10.1 for the correction", "known_error": "Twenty donors' levels were 0.13 eV from measured ones on average, but the eight deeper than 0.1 eV were 0.3 off and the worst 1.2."}, "notes": ["Charges from +1 to −1 were calculated, in a supercell of 48 atoms whose images lie 11.5 Å apart. There, at one mean-value k-point, away from Γ, VASP relaxed nine defect structures with PBEsol, and then, with r²SCAN+rVV10, the best at each charge that the defect held. A relaxation stops, often at its first step in the second functional, once it is predicted to gain under 4 meV more in the first or 8 meV in the second, and that gain is counted. One that runs out of steps may have up to 50 meV left. The size correction (after Kumagai and Oba) uses a static permittivity of 8.2 to 8.3 by axis.", "Only the nearest neighbours are listed, so longer bonds may be left out.", "A shallow level's depth isn't the hybrid's own, since the model takes its mass and permittivity from the study in r²SCAN.", "The remaining notes are on the crystal's structure and ground state.", "The gap in r²SCAN+rVV10 is typically 20 to 30% too narrow, by our tests.", "With spin–orbit coupling a gap in r²SCAN+rVV10 is usually too narrow, so it needn't be nearer the real one than the gap without."], "caution": "Some of these results are doubtful; see the notes after them.", "values": {"host_band_gap_eV": 2.38, "stable_charges": [1, 0], "transition_levels": [{"charges": "+1/0", "above_valence_band_eV": 2.35, "below_conduction_band_eV": 0.04, "kind": "shallow donor"}]}, "structure": {"cell": {"a": 13.672, "b": 6.128, "c": 6.129, "beta": 116.44}, "sites": [["Mg", "4c", 0.132, 0, 0.3975], ["Cd", "4c", 0.128, 0.4753, 0.8691], ["Te", "2a", 0, 0.7496, 0], ["Se", "2b", 0, 0.2245, 0.5], ["Se", "4c", 0.25, 0.2359, 0.2595]], "relaxed_in": "r²SCAN+rVV10", "starting_structure": "a calculated one from the Open Quantum Materials Database"}, "ground_state": {"method": "r²SCAN+rVV10", "program": "our DFT code", "energy_above_hull_meV_per_atom": 49, "magnetic_order": "none"}, "notes_on_the_results": {"notes": ["VASP then ran HSE06 on two of the defect's structures and on the perfect cell, with the atoms held. Those are the states that were stable in r²SCAN or might become so, and the hybrid hasn't tested any other charge. The valence-band top is the perfect cell's highest level, moved by r²SCAN's step from its k-point to the true top, and the gap of 2.4 eV is HSE06's by our DFT code. These values leave out spin–orbit coupling, which narrows the ground state's gap by 0.15 eV.", "As the Fermi level rises through the gap, the defect's charge goes from +1 to 0. (+1/0) is shallow: no deeper state of its electron was found, and a hydrogen-like model with a calculated band mass of 0.18 free-electron masses binds it by roughly 0.036 eV. No negative state was found to be stable in the gap.", "Counting from the valence-band top, the study from r²SCAN+rVV10's energies, in the same gap, has (+1/0) shallow, about 0.036 eV from the conduction-band bottom by a hydrogen-like model.", "At a charge of +1, it has 3 Se at 2.42 Å and 1 Te at 2.62 Å, where Mg had 3 Se at 2.57 Å and 1 Te at 2.76 Å.", "In HSE06 some of the charge is in a band at a charge of 0, so that state is left out.", "At a charge of −1 the extra electrons spread widely from each of the search's usual starting structures that settled in PBEsol, whose conduction band lies too low. So three distorted starting structures were relaxed again at a k-point where that band lies 0.69 eV higher. The lowest structure that kept those electrons localised was relaxed in r²SCAN+rVV10 at the usual k-point, and kept them there too.", "These further numbers aren't settled. A state at a charge of 0 isn't counted, since some of the charge is in a band. If it is counted, then by HSE06's own states, at +1 and 0, (+1/0) lies 0.41 eV inside the conduction band. The energy of so spread an electron depends on the cell. At its one k-point, the perfect crystal's lowest empty level lies 0.83 eV above the conduction-band bottom, and the electron gains up to 0.09 eV by exchange with itself."]}, "run_times": {"this_property": ["Our DFT code, r²SCAN single point, 2 runs (8 atoms): 8 s (36 k-points) and 30 s (200 k-points) on 4 vCPUs.", "Our DFT code, r²SCAN single point with band energies (8 atoms, 36 k-points, bands at 106 k-points): 9 s on 16 vCPUs (AMD EPYC).", "Our DFT code, r²SCAN single point with band energies, 2 runs (8 atoms): 8 s (75 k-points, bands at 4 k-points) and 13 s (36 k-points, bands at 5 k-points) on 4 vCPUs.", "Our DFT code, HSE06 single point (8 atoms, 48 k-points): 44 s on 16 vCPUs (AMD EPYC).", "Our DFT code, r²SCAN DFPT Γ-point phonons, permittivity and Born charges with their ground state (8 atoms, 72 k-points, 7×7×7 k-mesh for the density and further k-points of its own for the field's response): 2.6 min on 16 vCPUs (AMD EPYC).", "pydefect, finite-size charge corrections, 10 runs: 2 to 3 s each on 4 vCPUs (AMD EPYC), summing to 27 s.", "Its runs, timed or not, include those on the perfect crystal, and the semilocal search for the defect's structures."]}}